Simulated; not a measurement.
{"formula": "FeMoO4Cl", "space_group": "P4/nmm", "property": "band gap", "method": {"name": "HSE06, without phonons or spin–orbit coupling", "program": "dft", "known_error": "In our tests on 44 magnetic insulators of 3d metals, HSE06 missed the measured gap, mostly an edge of absorption, by 0.7 eV on average, and was usually too wide."}, "notes": ["Whether the gap is direct is judged in the zone of the magnetic cell, which is twice as large as the crystal's primitive cell and folds its bands.", "Excitations within a partly filled d shell can absorb light far below this gap.", "The remaining notes are on the crystal's structure and ground state.", "r²SCAN+U can choose the wrong magnetic order, or give one to a crystal that really has none."], "values": {"band_gap_eV": 3.44, "gap_type": "indirect", "least_direct_gap_eV": 3.49, "sizes_of_the_largest_moments_within_atomic_spheres_μB": {"Fe": 3.96, "Cl": 0.14}}, "structure": {"origin_choice": 2, "cell": {"a": 6.712, "c": 5.276}, "sites": [["Fe", "2c", 0.25, 0.25, 0.2674], ["Mo", "2a", 0.75, 0.25, 0], ["O", "8i", 0.25, 0.5367, 0.1951], ["Cl", "2c", 0.25, 0.25, 0.6925]], "relaxed_in": "r²SCAN+U (U = 2.5 eV on Fe and 2.7 eV on Mo)", "starting_structure": "a measured one from the Crystallography Open Database"}, "ground_state": {"method": "r²SCAN+U", "program": "dft", "energy_above_hull_meV_per_atom": 0, "band_gap_eV": 2.61, "magnetic_order": "antiferromagnetic"}, "run_times": {"this_property": ["HSE06 single point with band energies (28 atoms, 16 k-points, bands at 5 k-points, spin-polarised): 88 s on 16 vCPUs (AMD EPYC)."]}}